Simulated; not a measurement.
{"formula": "YWN3", "space_group": "Cmcm", "property": "effective masses", "method": {"name": "r²SCAN without spin–orbit coupling or phonons, as the bare bands' conductivity masses, averaged over each edge's carriers at 300 K", "program": "The DFT code and BoltzTraP2 26.3.1", "known_error": "In our tests against HSE06 with spin–orbit coupling, r²SCAN's mean masses were 8% off for the electrons of 12 semiconductors and 13% off for the holes of nine, which were mostly too light."}, "notes": ["A carrier's mass is the harmonic mean over directions.", "The distance to the next band is the least at one k-point, among the states within 0.1 eV of the edge.", "Spin–orbit coupling on its heavy atoms can change the masses markedly.", "Values are capped at 50 mₑ. A heavier mass is only rough, and the interpolation's noise can make it far too light.", "Coordinates of k are in the reciprocal axes of the conventional cell.", "The remaining notes are on the crystal's structure and ground state.", "The gap in r²SCAN is typically 20 to 30% too narrow, by our tests."], "caution": "The crystal's structure or ground state is in some doubt; see the notes after the results.", "structure": {"cell": {"a": 3.434, "b": 13.166, "c": 6.029}, "sites": [["Y", "4c", 0, 0.1846, 0.25], ["W", "4c", 0, 0.429, 0.25], ["N", "4c", 0, 0.9965, 0.25], ["N", "8f", 0, 0.3404, 0.0186]], "relaxed_in": "r²SCAN", "starting_structure": "a calculated one from the Materials Project"}, "values": {"electron_mass_mₑ": 0.74, "electron_masses_by_direction_mₑ": {"along a": 0.4, "along c": 0.65, "along b": "over 50"}, "electron_density_of_states_mass_mₑ": 2.1, "effective_density_of_conduction_states_at_300_K_per_cm3": 7.6e+19, "conduction_bottom_at": "near k = (0.51, 0, 0)", "distance_to_the_next_conduction_band_eV": 0.95, "hole_mass_mₑ": 1.1, "hole_masses_by_direction_mₑ": {"along c": 0.5, "along a": 1.4, "along b": 32}, "hole_density_of_states_mass_mₑ": 2.2, "effective_density_of_valence_states_at_300_K_per_cm3": 8.1e+19, "valence_top_at": "Γ", "distance_to_the_next_valence_band_eV": 0.21}, "ground_state": {"method": "r²SCAN", "program": "dft", "energy_above_hull_meV_per_atom": 28, "magnetic_order": "none"}, "notes_on_the_results": {"notes": ["Electrons, whose edge lies at a point near k = (0.51, 0, 0): 0.40 mₑ along a, 0.65 along c and 75 along b, with a harmonic mean of 0.74. Their density-of-states mass, with all bands and valleys, is 2.10 mₑ. At the edge's own wavevector, the next band lies 1.07 eV higher. Among the states within 0.1 eV of the edge, that vertical distance falls to about 0.95 eV.", "The remaining notes are on the crystal's structure and ground state.", "The crystal lies 28 meV per atom above another structure of this formula, one from our own calculations in space group Pnma."]}, "run_times": {"this_property": ["r²SCAN single point with band energies, 2 runs (10 atoms, 80 k-points): 7 s (bands at 1 k-point) and 9 s (bands at 81 k-points) on 4 vCPUs (AMD EPYC).", "r²SCAN single point with band energies, 5 runs (10 atoms, 80 k-points): from 6 s (bands at 259 k-points) to 8 s (bands at 320 k-points) on 16 vCPUs (AMD EPYC), summing to 37 s.", "BoltzTraP2, band interpolation and Boltzmann transport (10 atoms, 3 bands, 763 irreducible k-points): 33 s on 4 vCPUs (AMD EPYC).", "Together these used 13 vCPU-minutes."]}}